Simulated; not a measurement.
{"formula": "Pb5Zr4TiO15", "space_group": "P1", "property": "relaxed structure and formation energy", "method": {"name": "r²SCAN", "program": "dft", "known_error": "On oxides and halides in our tests, it missed measured formation enthalpies by 0.07 eV per atom and volumes by 1% on average. Its competing phases and elements may have used any of our builds. Put on one zero, their energies agreed within 0.13 meV per atom in nine of ten, but about one magnetic run in fifty ended in another state."}, "notes": ["A learned potential took the relaxation's first steps, and DFT finished it. No distortion of lower symmetry was looked for, except any that an order of spins or orbitals brings, so the crystal may be unstable against one.", "The values with spin–orbit coupling rest on a further run, with no atom moved. All the others leave it out. In our tests on four compounds of Pb, formation energies lay 0.12 eV per atom below measured enthalpies on average without the coupling, and 0.03 below with it.", "The hull is built from a list of measured and predicted phases of these elements, in the same method. Most of those were relaxed by a learned potential and then loosely by DFT, which in a few left the potential's cell as it was.", "In our tests the cohesive energies of 22 transition metals missed by 0.4 eV per atom on average, and a compound carries its elements' errors in proportion.", "Without spin–orbit coupling, which lowers free atoms of Tl, Pb, Bi and Po, the cohesive energy is too high.", "A label such as Pb1 counts that element's sites, in the structure's order.", "The formation energy is relative to fcc Pb, ω-Zr (lower in r²SCAN than its usual form), ω-Ti (lower in r²SCAN than its usual form) and O₂ molecules.", "The relaxed crystal is itself among the listed phases, one from the Materials Project.", "In a wide-gap oxide of Ti, V, Nb, Ta, Mo or W, the gap in r²SCAN is typically 0 to 15% below the measured edge of absorption, by our tests."], "caution": "Some of these results are doubtful; see the notes after them.", "values": {"formation_energy_eV_per_atom": -2.669, "energy_above_hull_meV_per_atom": 35, "cohesive_energy_eV_per_atom": 6.03, "band_gap_eV": 3.04, "density_g_per_cm3": 7.93, "volume_Å3_per_atom": 14.14, "magnetic_order": "none", "formation_energy_with_spin_orbit_eV_per_atom": -2.606, "band_gap_with_spin_orbit_eV": 3.01, "dimensions_of_bonding": 3, "is_polar": true, "nearest_neighbours_Å": {"Ti–O": 1.85, "Zr–O": 2.0, "Pb–O": 2.41}, "neighbours": {"Pb1 and Pb9": "7 O at 2.42 to 2.97 Å [more O from 3.17 Å]", "Pb2, Pb3, Pb6, Pb7 and Pb10": "6 O at 2.42 to 2.89 Å [more O from 3.07 Å]", "Pb4": "6 O at 2.42 to 2.89 Å [2 more O at 3.05 to 3.14 Å]", "Pb5": "8 O at 2.43 to 2.98 Å [1 more O at 3.22 Å]", "Pb8": "9 O at 2.41 to 3.09 Å [2 more O at 3.35 to 3.42 Å]", "Zr1, Zr2, Zr3, Zr4, Zr5, Zr6, Zr7 and Zr8": "6 O at 2.00 to 2.28 Å [ZrO₆ octahedron, uneven bonds, angles 79 to 102°]", "Ti1 and Ti2": "6 O at 1.85 to 2.20 Å [TiO₆ octahedron, uneven bonds, angles 78 to 100°]", "O1 and O21": "1 Ti at 1.88 to 1.92 Å, 1 Zr at 2.17 to 2.25 Å and 2 Pb (1 at 2.42 to 2.45 and 1 at 2.80 to 2.89 Å)", "O2, O10, O12, O14, O15, O18, O25, O26 and O27": "2 Zr at 2.00 to 2.19 Å (161 to 164° apart) and 2 Pb (1 at 2.42 to 2.47 and 1 at 2.76 to 2.94 Å)", "O3, O4, O6, O7, O11, O19, O22, O23 and O30": "2 Zr at 2.03 to 2.18 Å (160 to 163° apart) and 2 Pb at 2.46 to 2.75 Å", "O5, O8, O20 and O24": "1 Zr at 2.00 to 2.06 Å, 1 Ti at 2.06 to 2.20 Å and 3 Pb (1 at 2.41 to 2.46 and 2 at 2.75 to 2.98 Å)", "O9 and O13": "1 Ti at 1.89 to 1.93 Å, 1 Zr at 2.18 to 2.24 Å and 3 Pb (1 at 2.43 to 2.45 and 2 at 2.89 to 3.02 Å)", "O16 and O28": "1 Zr at 2.02 to 2.04 Å, 1 Ti at 2.13 Å (Zr–O–Ti 164°) and 2 Pb at 2.45 to 2.68 Å", "O17 and O29": "1 Ti at 1.85 to 1.86 Å, 1 Zr at 2.27 to 2.28 Å (Ti–O–Zr 167 to 169°) and 2 Pb at 2.58 to 2.77 Å"}, "shortest_distances_of_other_pairs_Å": {"Pb–Ti": 3.28, "Pb–Zr": 3.29, "Pb–Pb": 3.93}, "lowest_mixture_of_other_formulas": [{"formula": "ZrO2", "space_group": "P2_1/c", "share_of_atoms": 0.48, "formation_energy_eV_per_atom": -3.742, "structure_is_from": "the Materials Project"}, {"formula": "PbO", "space_group": "P4/nmm", "share_of_atoms": 0.32, "formation_energy_eV_per_atom": -1.248, "structure_is_from": "the Materials Project"}, {"formula": "PbTiO3", "space_group": "P4mm", "share_of_atoms": 0.2, "formation_energy_eV_per_atom": -2.544, "structure_is_from": "the Materials Project"}], "energy_above_that_mixture_meV_per_atom": 35}, "structure": {"cell": {"a": 5.825, "b": 5.89, "c": 24.029, "alpha": 83.4, "beta": 90.34, "gamma": 59.96}, "sites": [["Pb", "1a", 0, 0, 0], ["Pb", "1a", 0.0568, 0.8181, 0.2904], ["Pb", "1a", 0.1704, 0.603, 0.5921], ["Pb", "1a", 0.2829, 0.4014, 0.898], ["Pb", "1a", 0.3825, 0.2033, 0.1925], ["Pb", "1a", 0.4654, 0.0055, 0.4911], ["Pb", "1a", 0.5763, 0.8034, 0.795], ["Pb", "1a", 0.6695, 0.6128, 0.0954], ["Pb", "1a", 0.7619, 0.404, 0.3856], ["Pb", "1a", 0.8738, 0.2029, 0.6939], ["Zr", "1a", 0.0475, 0.8492, 0.1472], ["Zr", "1a", 0.146, 0.6434, 0.4446], ["Zr", "1a", 0.252, 0.4439, 0.7493], ["Zr", "1a", 0.4387, 0.0493, 0.3431], ["Zr", "1a", 0.5507, 0.8425, 0.6476], ["Zr", "1a", 0.6589, 0.6446, 0.9517], ["Zr", "1a", 0.8461, 0.2439, 0.5459], ["Zr", "1a", 0.9531, 0.0431, 0.8506], ["Ti", "1a", 0.3514, 0.2534, 0.0488], ["Ti", "1a", 0.7457, 0.4535, 0.2441], ["O", "1a", 0.0075, 0.3999, 0.0098], ["O", "1a", 0.0494, 0.4025, 0.5046], ["O", "1a", 0.0565, 0.9001, 0.5018], ["O", "1a", 0.0794, 0.7062, 0.805], ["O", "1a", 0.1003, 0.2053, 0.2906], ["O", "1a", 0.1144, 0.1938, 0.7932], ["O", "1a", 0.1838, 0.0029, 0.6066], ["O", "1a", 0.2332, 0.0059, 0.1021], ["O", "1a", 0.236, 0.4917, 0.1025], ["O", "1a", 0.2819, 0.2985, 0.4009], ["O", "1a", 0.3147, 0.7889, 0.3877], ["O", "1a", 0.3374, 0.7839, 0.8954], ["O", "1a", 0.4074, 0.5973, 0.2025], ["O", "1a", 0.4556, 0.6014, 0.708], ["O", "1a", 0.4641, 0.0968, 0.7056], ["O", "1a", 0.4781, 0.9216, 0.0047], ["O", "1a", 0.5013, 0.4023, 0.0004], ["O", "1a", 0.5312, 0.3875, 0.4886], ["O", "1a", 0.5855, 0.2047, 0.8101], ["O", "1a", 0.6295, 0.2122, 0.2991], ["O", "1a", 0.6346, 0.6964, 0.2961], ["O", "1a", 0.6763, 0.5018, 0.603], ["O", "1a", 0.712, 0.9907, 0.5895], ["O", "1a", 0.707, 1.0014, 0.0952], ["O", "1a", 0.7881, 0.8005, 0.3994], ["O", "1a", 0.8536, 0.7967, 0.9083], ["O", "1a", 0.8512, 0.2954, 0.9095], ["O", "1a", 0.8807, 0.1157, 0.2015], ["O", "1a", 0.9049, 0.5947, 0.1955], ["O", "1a", 0.9396, 0.5856, 0.6906]], "relaxed_in": "r²SCAN", "before_relaxation": {"source": "a calculated one from the Materials Project", "space_group": "P1", "cell": {"a": 5.884, "b": 5.951, "c": 24.282, "alpha": 83.38, "beta": 89.98, "gamma": 60.38}, "sites": [["Pb", "1a", 0, 0, 0], ["Pb", "1a", 0.0935, 0.8139, 0.2931], ["Pb", "1a", 0.1975, 0.6032, 0.595], ["Pb", "1a", 0.2977, 0.4004, 0.898], ["Pb", "1a", 0.3983, 0.2015, 0.1956], ["Pb", "1a", 0.497, 0.0042, 0.4942], ["Pb", "1a", 0.5983, 0.8026, 0.796], ["Pb", "1a", 0.6937, 0.611, 0.0968], ["Pb", "1a", 0.7963, 0.4031, 0.3914], ["Pb", "1a", 0.8976, 0.2029, 0.6955], ["Zr", "1a", 0.0772, 0.8441, 0.1499], ["Zr", "1a", 0.1788, 0.6413, 0.4485], ["Zr", "1a", 0.279, 0.4403, 0.7509], ["Zr", "1a", 0.4761, 0.0456, 0.3471], ["Zr", "1a", 0.5789, 0.8405, 0.65], ["Zr", "1a", 0.6789, 0.6401, 0.9531], ["Zr", "1a", 0.8784, 0.2411, 0.5493], ["Zr", "1a", 0.979, 0.0395, 0.8518], ["Ti", "1a", 0.3746, 0.2474, 0.0506], ["Ti", "1a", 0.7756, 0.4484, 0.2485], ["O", "1a", 0.0447, 0.3913, 0.0113], ["O", "1a", 0.0797, 0.4009, 0.5078], ["O", "1a", 0.0852, 0.8977, 0.5056], ["O", "1a", 0.1155, 0.6981, 0.8078], ["O", "1a", 0.1494, 0.1951, 0.2934], ["O", "1a", 0.1504, 0.1855, 0.7959], ["O", "1a", 0.2182, 0.0007, 0.6086], ["O", "1a", 0.2747, 0.0018, 0.1068], ["O", "1a", 0.2805, 0.4842, 0.1037], ["O", "1a", 0.3182, 0.2964, 0.4048], ["O", "1a", 0.3539, 0.7863, 0.393], ["O", "1a", 0.3632, 0.7841, 0.8974], ["O", "1a", 0.445, 0.5907, 0.2081], ["O", "1a", 0.4792, 0.6002, 0.7091], ["O", "1a", 0.4857, 0.0978, 0.7071], ["O", "1a", 0.5182, 0.906, 0.0082], ["O", "1a", 0.5421, 0.3818, 0.0009], ["O", "1a", 0.56, 0.3863, 0.4939], ["O", "1a", 0.6203, 0.1993, 0.8097], ["O", "1a", 0.6758, 0.2065, 0.3047], ["O", "1a", 0.6816, 0.6864, 0.3008], ["O", "1a", 0.7146, 0.4978, 0.6065], ["O", "1a", 0.751, 0.9861, 0.5943], ["O", "1a", 0.7541, 0.9914, 0.0961], ["O", "1a", 0.8205, 0.7998, 0.4053], ["O", "1a", 0.8776, 0.7967, 0.9104], ["O", "1a", 0.8816, 0.2968, 0.9094], ["O", "1a", 0.9207, 0.1028, 0.2056], ["O", "1a", 0.9446, 0.5816, 0.1986], ["O", "1a", 0.9619, 0.5858, 0.6949]]}}, "notes_on_the_results": {"notes": ["Through its 6 to 9 O, each Pb shares faces with 0 to 3 Zr and 0 to 2 Ti, edges with 0 to 5 Pb, 0 to 3 Zr and 0 to 3 Ti, and corners with 5 to 7 Pb, 0 to 3 Zr and 0 to 2 Ti. Through its 6 O, each Zr shares faces with 1 to 3 Pb, edges with 2 to 5 Pb, and corners with 1 to 3 Pb, 0 to 6 Zr (Zr–O–Zr 160 to 164°) and 0 to 6 Ti. Through its 6 O, Ti1 shares faces with 3 Pb, edges with 3 Pb, and corners with 1 Pb and 6 Zr. Through its 6 O, Ti2 shares faces with 3 Pb, edges with 2 Pb, and corners with 2 Pb and 6 Zr.", "Without a learned potential's first steps, DFT ends in a similar structure, which isn't clearly lower.", "Another structure of this formula, one from the Materials Project in space group Cm, lies 2 meV per atom below the crystal, which counts as a tie, and its volume is about 2% larger.", "No moments survive from a start with parallel spins.", "Whether the band gap is direct is left open, since the calculated cell is nearly 10 copies of a smaller one, whose bands it folds together."]}, "run_times": {"relaxation_and_ground_state": ["The learned potential PET-MAD, first guess at the structure, which DFT may not use (50 atoms): 27 s on 4 vCPUs (AMD EPYC).", "r²SCAN single point, 5 runs (50 atoms): from 19 s (16 k-points) to 69 s (70 k-points) on 16 vCPUs (AMD EPYC), summing to 3.6 min.", "r²SCAN relaxation, 3 runs (50 atoms, 16 k-points): from 47 s (8 steps) to 61 s (9 steps) on 16 vCPUs (AMD EPYC), summing to 2.6 min.", "r²SCAN single point with band energies, 3 runs (50 atoms, 16 k-points): from 66 s (bands at 45 k-points) to 83 s (bands at 80 k-points) on 16 vCPUs (AMD EPYC), summing to 3.8 min.", "r²SCAN+SOC single point with band energies (50 atoms, 16 k-points, bands at 12 k-points): 80 s on 16 vCPUs (AMD EPYC).", "Together these used 3.0 vCPU-hours."]}}